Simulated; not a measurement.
{"formula": "Li4SmTb3Se8", "space_group": "R-3m", "property": "effective masses", "method": {"name": "r²SCAN without spin–orbit coupling or phonons, as the bare bands' conductivity masses, averaged over each edge's carriers at 300 K", "program": "Our DFT code and BoltzTraP2 26.3.1", "known_error": "We have no test with 4f electrons in the core, and in our tests against HSE06 with spin–orbit coupling, r²SCAN's mean masses were 8% off for the electrons of 12 semiconductors and 13% off for the holes of nine, which were mostly too light."}, "notes": ["A carrier's mass is the harmonic mean over directions.", "The distance to the next band is the least at one k-point, among the states within 0.1 eV of the edge.", "Real 4f levels, which are left out, can lie within the gap, and then take the place of a band edge.", "The calculated cell is nearly 4 copies of a smaller one. That folds the bands, so the next band can be the same one, brought from another wavevector.", "The remaining notes are on the crystal's structure and ground state.", "Sm and Tb are calculated as trivalent, with their 4f electrons held in the core, so those moments and levels are left out. Their PAW files are pslibrary's, regenerated with an added f projector that was set by agreement with VASP.", "Sm's empty 4f level may really lie below the conduction band, and narrow the gap.", "The gap in r²SCAN is typically 20 to 30% too narrow, by our tests."], "values": {"electron_mass_mₑ": 0.48, "electron_masses_by_direction_mₑ": {"in the ab plane": 0.44, "along c": 0.56}, "electron_density_of_states_mass_mₑ": 1.0, "effective_density_of_conduction_states_at_300_K_per_cm3": 2.5e+19, "distance_to_the_next_conduction_band_eV": 0.0, "hole_mass_mₑ": 0.76, "hole_masses_by_direction_mₑ": {"in the ab plane": 1.9, "along c": 0.35}, "hole_density_of_states_mass_mₑ": 2.0, "effective_density_of_valence_states_at_300_K_per_cm3": 7.1e+19, "distance_to_the_next_valence_band_eV": 0.06}, "structure": {"cell": {"a": 8.183, "c": 19.5}, "sites": [["Li", "3a", 0, 0, 0], ["Li", "9e", 0.5, 0, 0], ["Sm", "3b", 0, 0, 0.5], ["Tb", "9d", 0.5, 0, 0.5], ["Se", "6c", 0, 0, 0.2505], ["Se", "18h", 0.1648, 0.8352, 0.0822]], "relaxed_in": "r²SCAN", "starting_structure": "a calculated one from the Alexandria database"}, "ground_state": {"method": "r²SCAN", "program": "our DFT code", "energy_above_hull_meV_per_atom": 1, "magnetic_order_without_4f_moments": "none"}, "notes_on_the_results": {"notes": ["Two bands meet at the conduction bottom, to within 5 meV."]}, "run_times": {"this_property": ["Our DFT code, r²SCAN single point with band energies, 2 runs (16 atoms, 3×3×3 k-mesh): 10 s (bands at 1 k-point) and 17 s (bands at 19 k-points) on 4 vCPUs (Intel Xeon).", "Our DFT code, r²SCAN single point with band energies, 5 runs (16 atoms, 3×3×3 k-mesh): from 13 s (bands at 110 k-points) to 49 s (bands at 320 k-points) on 16 vCPUs (Intel Xeon), summing to 2.5 min.", "BoltzTraP2, band interpolation and Boltzmann transport (16 atoms, 6 bands, 606 irreducible k-points): 10 s on 4 vCPUs (AMD EPYC).", "Together these used 43 vCPU-minutes."]}}